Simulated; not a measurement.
{"formula": "ZnAl2Te3Se", "space_group": "P1", "property": "piezoelectric response", "method": {"name": "r²SCAN+rVV10, from the Berry phases and stresses of strained cells, the Born charges and the vibrations at Γ, at 0 K, with the response to a field in r²SCAN", "program": "dft", "known_error": "In our tests of r²SCAN on three crystals like wurtzite, d₃₃ was 2 to 20% from the measured one, and a soft crystal's coefficients, or those whose electrons' and atoms' parts largely cancel, can be much further off."}, "notes": ["The coefficients are the independent ones of one domain, in Voigt's notation, with x along a and y in the plane of a and b. e is for a held strain, and d for a free crystal. Both change sign in the inverted crystal.", "The values leave out spin–orbit coupling.", "The remaining notes are on the crystal's structure and ground state.", "The gap in r²SCAN+rVV10 is typically 20 to 30% too narrow, by our tests.", "With spin–orbit coupling a gap in r²SCAN+rVV10 is usually too narrow, so it needn't be nearer the real one than the gap without."], "caution": "Some of these results are doubtful; see the notes after them.", "values": {"largest_longitudinal_e_C_per_m2": 0.1, "largest_longitudinal_d_pC_per_N": 1.5, "largest_shear_d_pC_per_N": 2.7, "size_of_hydrostatic_d_pC_per_N": 0.5, "largest_longitudinal_g_mV_m_per_N": 18.4, "largest_thickness_coupling_k2_percent": 0.2, "largest_shear_thickness_coupling_k2_percent": 0.2, "largest_clamped_film_e31f_C_per_m2": 0.08, "largest_harvesting_figure_GPa": 0.08, "e_C_per_m2": {"e11": 0.01, "e12": 0.0, "e13": 0.0, "e14": 0.06, "e15": 0.03, "e16": 0.0, "e21": -0.01, "e22": -0.03, "e23": -0.03, "e24": 0.0, "e25": 0.06, "e26": 0.01, "e31": 0.0, "e32": -0.01, "e33": 0.01, "e34": -0.02, "e35": 0.0, "e36": 0.08}, "d_pC_per_N": {"d11": 0.3, "d12": -0.2, "d13": -0.1, "d14": 1.9, "d15": 1.0, "d16": 0.1, "d21": 0.3, "d22": -0.6, "d23": -0.2, "d24": 0.0, "d25": 1.8, "d26": 0.2, "d31": -0.1, "d32": -0.4, "d33": 0.5, "d34": -0.5, "d35": 0.1, "d36": 2.4}}, "structure": {"cell": {"a": 5.896, "b": 5.9, "c": 7.099, "alpha": 114.45, "beta": 113.51, "gamma": 90.85}, "sites": [["Zn", "1a", 0, 0, 0], ["Al", "1a", 0.247, 0.719, 0.4838], ["Al", "1a", 0.4812, 0.4803, 0.0031], ["Te", "1a", 0.0933, 0.5858, 0.7297], ["Te", "1a", 0.6203, 0.1213, 0.7288], ["Te", "1a", 0.8624, 0.8787, 0.2656], ["Se", "1a", 0.3747, 0.3641, 0.2517]], "relaxed_in": "r²SCAN+rVV10", "starting_structure": "a calculated one from the Open Quantum Materials Database"}, "ground_state": {"method": "r²SCAN+rVV10", "program": "dft", "energy_above_hull_meV_per_atom": 13, "magnetic_order": "none"}, "notes_on_the_results": {"notes": ["Elastic constants, with the atoms free and no field: C₁₁ = 59.4, C₁₂ = 28.1, C₁₃ = 30.7, C₂₂ = 57.4, C₂₃ = 30.4, C₃₃ = 59.3, C₄₄ = 33.0, C₅₅ = 33.0 and C₆₆ = 32.0 GPa, among others.", "The longitudinal e is largest in size along (x, y, z) = (−0.56, −0.56, 0.61), at +0.10 C/m². Of that, −0.56 comes from the electrons with the atoms held, and +0.66 from the atoms' shifts.", "A plate's most nearly longitudinal thickness vibration has a coupling k² of up to 0.2%, with the plate's normal along (x, y, z) = (−0.52, −0.59, 0.62). Along it, the static permittivity with the cell held is 9.4, and the stiffness against stretching is 84 GPa. A shear thickness vibration's k² is up to 0.2%, with the normal along (x, y, z) = (0.80, 0.61, 0.00). Its motion is along (x, y, z) = (−0.09, 0.13, 0.99), with an e of 0.08 C/m² in size and a stiffness at zero field of 33.3 GPa. The static permittivity along that normal is 9.4.", "In a film that its substrate holds in the plane, the transverse coefficient e₃₁,f, which is the charge on its faces for a stretch in the plane, is up to 0.08 C/m² in size, with the film's normal along (x, y, z) = (0.09, 0.00, 1.00). With that normal, e₃₁,f is −0.08 C/m² for a stretch along (x, y, z) = (−0.67, 0.74, 0.06), against +0.07 for one across that. Of the −0.08, +0.49 comes from the electrons with the atoms held, and −0.57 from the atoms' shifts, to which the vibration at 282 cm⁻¹ (83% Al and 15% Te, by kinetic energy) gives −0.41. The harvesting figure e₃₁,f²/ε is up to 0.08 GPa, with the normal along (x, y, z) = (0.09, 0.00, 1.00), where the film's relative permittivity is 9.5.", "In size, the largest longitudinal d is 1.5 pC/N, along (x, y, z) = (−0.54, −0.54, 0.65). The largest voltage coefficient g of a plate with electrodes on its faces, which is d over the free crystal's permittivity, both along its normal, is 18.4 mV m/N, along (x, y, z) = (−0.54, −0.54, 0.65). The largest shear coefficient of any cut is 2.7 pC/N in size, with the field along (x, y, z) = (0.78, 0.62, −0.06), and the shear in a plane that contains the field. The hydrostatic coefficient, which is the polarisation that an equal pressure on all sides gives, is 0.5 pC/N in size.", "The electrons' and the atoms' parts largely cancel, so e and the figures that follow from it are rough."]}, "run_times": {"this_property": ["r²SCAN+rVV10 finite-difference Γ-point phonons with their ground state (7 atoms, 96 k-points): 2.0 min on 16 vCPUs (AMD EPYC).", "r²SCAN DFPT permittivity and Born charges with their ground state (7 atoms, 96 k-points, 180-point k-mesh for the density and further k-points of its own for the field's response): 51 s on 16 vCPUs (AMD EPYC).", "r²SCAN+rVV10 single point with Berry-phase polarisation, 13 runs (7 atoms, 100 k-points): 40 to 47 s each on 4 vCPUs (Intel Xeon), summing to 9.5 min.", "Together these used 84 vCPU-minutes."]}}